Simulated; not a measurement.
{"formula": "CaZn(CO3)2", "space_group": "R-3", "property": "point defect", "of": {"defect": "Ca on Zn's site"}, "method": {"name": "HSE06 supercell at one k-point, with the atoms held where r²SCAN left them after a search in PBEsol, and corrected for its size", "program": "VASP 6.6.1, with our DFT code for the band gap and the permittivities, and pydefect 0.10.1 for the correction"}, "notes": ["Charges from +2 to −2 were calculated, in a supercell of 80 atoms whose images lie 9.6 Å apart. There, at one mean-value k-point, away from Γ, VASP relaxed 14 defect structures with PBEsol, and then, with r²SCAN, the best at each charge that the defect held. A relaxation stops, often at its first step in the second functional, once it is predicted to gain under 4 meV more in the first or 8 meV in the second, and that gain is counted. One that runs out of steps may have up to 50 meV left. The size correction (after Kumagai and Oba) uses a static permittivity of 8.0 to 9.9 by axis.", "An electron that might trap itself beside it wasn't sought.", "The remaining notes are on the crystal's structure and ground state.", "The gap in r²SCAN is typically 20 to 30% too narrow, by our tests."], "caution": "Some of these results are doubtful; see the notes after them.", "structure": {"cell": {"a": 4.812, "c": 16.017}, "sites": [["Ca", "3a", 0, 0, 0], ["Zn", "3b", 0, 0, 0.5], ["C", "6c", 0, 0, 0.2423], ["O", "18f", 0.0275, 0.2799, 0.2436]], "relaxed_in": "r²SCAN", "starting_structure": "a calculated one from the Materials Project"}, "values": {"stable_charges": null, "transition_levels": null}, "ground_state": {"method": "r²SCAN", "program": "our DFT code", "energy_above_hull_meV_per_atom": 1, "magnetic_order": "none"}, "notes_on_the_results": {"notes": ["VASP then ran HSE06 on three of the defect's structures and on the perfect cell, with the atoms held. Those are the states that were stable in r²SCAN or might become so, and the hybrid hasn't tested any other charge. The valence-band top is the perfect cell's highest level, moved by r²SCAN's step from its k-point to the true top, and the gap of 6.2 eV is HSE06's by our DFT code.", "Its levels in HSE06 aren't settled, since the study in r²SCAN, with self-interaction taken out, traps a hole on it, and the hybrid binds it less than that study does, and by under 0.6 eV if at all, on a structure from that study.", "Counting from the valence-band top, the study from r²SCAN's energies, in the same gap, has (+1/0) at 0.80 eV. That study's energy at a charge of +1 isn't plain r²SCAN's, whose self-interaction tends to spread a carrier. The trapped hole's energy is taken from its orbital, as calculated in the same structure without that carrier. Not all of that study's levels are settled.", "These further numbers aren't settled. By HSE06's own states, at +1, 0 and −2, (+1/0) lies 0.08 eV inside the valence band, and (0/−2) lies 0.05 eV below the conduction-band bottom."], "on_the_method": {"known_error": "This sort of defect wasn't checked systematically, but donors' levels deeper than 0.1 eV were 0.3 eV from measured ones on average, and anion vacancies' 0.5 eV."}}, "run_times": {"this_property": ["Our DFT code, r²SCAN single point (10 atoms, 98 k-points): 5 s on 4 vCPUs (AMD EPYC).", "Our DFT code, HSE06 single point with band energies (10 atoms, 4×4×4 k-mesh, bands at 2 k-points): 18 s on 16 vCPUs (AMD EPYC).", "Our DFT code, r²SCAN single point with band energies (10 atoms, 196 k-points, bands at 4 k-points): 7 s on 4 vCPUs (AMD EPYC).", "Our DFT code, r²SCAN DFPT Γ-point phonons, permittivity and Born charges with their ground state (10 atoms, 98 k-points, further k-points of its own for the field's response): 14 s on 16 vCPUs (AMD EPYC).", "pydefect, finite-size charge corrections, 17 runs: 2 to 3 s each on 4 vCPUs, summing to 38 s.", "Its runs, timed or not, include those on the perfect crystal, and the semilocal search for the defect's structures."]}}